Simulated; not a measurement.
{"material": "amorphous Ga₀.₈Ge₀.₂O₁.₆ on Si", "family": "amorphous insulators on silicon, germanium and other cubic channels", "design": {"channel": "Si", "host": "Ga", "guest": "Ge", "share": 0.2, "nitrogen": 0}, "what": "one cell of amorphous Ga₀.₈Ge₀.₂O₁.₆", "formula": "Ga36Ge9O72", "method": "Quenched from the melt with the learned potential PET-MAD, which also gave the vibrations, and relaxed with its cell in r²SCAN (our DFT code). The gap with vibrations is from one snapshot, so its difference from the gap at rest is noisy. A gap is at Γ. It passes over one filled level for every 20 anions, and up to as many empty ones that are spread over fewer than ten atoms. The optical permittivity is from r²SCAN in VASP.", "check_against_measurements": {"summary": "This method failed its check, against internal photoemission from one group on 12 channels and photoemission from seven groups on silicon. Between channels, a change in the insulator's conduction edge over the channel's valence edge was 0.68 eV off (root mean square), where 0.5 was allowed and predicting no change gives 0.70. A change of insulator was 0.69 eV off for electrons, against 0.64, and 0.87 for holes, against 0.92. Without silica, both were about twice as far off as predicting no change. Against internal photoemission, the conduction edges of insulators other than silica lay 0.5 eV too low on silicon, on average, and 0.5 eV too high on germanium. Barriers for holes were 0.7 eV too high on average, and Al₂O₃'s and HfO₂'s on silicon 0.9 to 2.3 eV too high. Nine of the alloy channels weren't compared, SiGe among them. The channel's gap, which the barrier for electrons subtracts, is unchecked, as are the density, the permittivity and the bonds.", "properties": {}}, "caveats": ["By our own rule, a cell is partly crystallised if its cations' strongest Bragg peak is over half a perfect crystal's. Glassy ones have 0.15 to 0.4 of it, and some lie between.", "The hybrid's gaps of these glasses can miss those of real films by about 2 eV either way. Silica's is 9.9 eV against a measured 8.9 (Afanas'ev and Stesmans, 2000)."], "quench_ps": 15.0, "partly_crystallised": false, "density_g_cm3": 4.868, "optical_permittivity_zz": 3.305, "gap_ev": {"r2scan": 2.571, "hse06": 3.701, "dielectric_dependent_pbe0": 4.964, "dielectric_dependent_pbe0_with_vibrations": 4.685}, "cations": {"Ga": {"anions_around": 4.472, "median_bond_angstrom": 1.886}, "Ge": {"anions_around": 4.444, "median_bond_angstrom": 1.787}}, "largest_force_left_ev_angstrom": 0.018, "structure_from_learned_potential": {"lattice_angstrom": [[11.397, 0.0, 0.0], [0.0, 11.397, 0.0], [0.0, 0.0, 11.397]], "sites_fractional": [["O", 0.483, 0.0643, 0.5536], ["O", 0.3964, 0.1837, 0.7629], ["O", 0.4014, 0.6124, 0.0511], ["O", 0.5764, 0.794, 0.1153], ["O", 0.8302, 0.5662, 0.4186], ["O", 0.4774, 0.3323, 0.3465], ["O", 0.1483, 0.7585, 0.822], ["Ga", 0.0691, 0.3083, 0.3488], ["O", 0.3443, 0.5354, 0.3423], ["O", 0.3612, 0.8828, 0.7206], ["O", 0.9975, 0.3826, 0.0428], ["O", 0.4262, 0.6101, 0.5498], ["O", 0.4213, 0.3532, 0.0596], ["O", 0.3965, 0.4336, 0.8471], ["Ga", 0.3229, 0.0538, 0.137], ["O", 0.8209, 0.3129, 0.7928], ["Ga", 0.1286, 0.6584, 0.6931], ["Ga", 0.1394, 0.8624, 0.2047], ["O", 0.4318, 0.094, 0.0182], ["Ge", 0.2066, 0.5926, 0.3239], ["O", 0.1871, 0.771, 0.0637], ["Ga", 0.6168, 0.2748, 0.2951], ["Ge", 0.3848, 0.9548, 0.5837], ["Ga", 0.7711, 0.9008, 0.8966], ["Ga", 0.8648, 0.3485, 0.143], ["O", 0.8145, 0.9943, 0.1504], ["Ga", 0.5627, 0.6323, 0.0796], ["O", 0.8542, 0.8476, 0.7386], ["O", 0.8288, 0.06, 0.8182], ["Ga", 0.6543, 0.5901, 0.7976], ["Ga", 0.902, 0.4614, 0.7487], ["Ga", 0.7054, 0.815, 0.6567], ["O", 0.1489, 0.798, 0.6074], ["O", 0.1818, 0.0158, 0.8368], ["Ge", 0.8711, 0.9914, 0.6836], ["Ge", 0.7285, 0.0424, 0.2802], ["Ga", 0.752, 0.5324, 0.2744], ["O", 0.4213, 0.3986, 0.5944], ["O", 0.4341, 0.8368, 0.9334], ["O", 0.6765, 0.1547, 0.3953], ["Ga", 0.4013, 0.5186, 0.7043], ["O", 0.593, 0.2459, 0.9029], ["Ga", 0.8801, 0.2026, 0.8906], ["O", 0.8442, 0.4366, 0.5948], ["O", 0.6179, 0.6128, 0.2279], ["Ga", 0.1749, 0.7977, 0.4485], ["O", 0.1626, 0.0108, 0.1153], ["O", 0.3833, 0.9001, 0.1415], ["O", 0.9979, 0.8042, 0.1581], ["Ga", 0.3419, 0.7716, 0.0484], ["Ga", 0.4392, 0.2374, 0.6134], ["Ga", 0.9887, 0.0233, 0.4261], ["Ga", 0.4555, 0.4696, 0.4462], ["O", 0.621, 0.48, 0.4456], ["O", 0.241, 0.0155, 0.6005], ["O", 0.5874, 0.7341, 0.4038], ["O", 0.3245, 0.2228, 0.4926], ["Ga", 0.825, 0.6106, 0.9924], ["O", 0.8034, 0.7833, 0.0117], ["O", 0.0973, 0.9151, 0.3667], ["Ga", 0.1949, 0.8928, 0.7338], ["Ga", 0.6608, 0.3088, 0.7649], ["O", 0.8432, 0.0032, 0.3781], ["O", 0.0484, 0.399, 0.7937], ["O", 0.1632, 0.2395, 0.6708], ["O", 0.198, 0.4776, 0.9947], ["Ga", 0.061, 0.5265, 0.0844], ["Ga", 0.3355, 0.254, 0.3283], ["O", 0.0785, 0.1576, 0.4226], ["O", 0.541, 0.833, 0.6132], ["O", 0.7857, 0.7645, 0.2584], ["O", 0.231, 0.7495, 0.2958], ["O", 0.6335, 0.4568, 0.7053], ["Ge", 0.3523, 0.4698, 0.9908], ["O", 0.2328, 0.5321, 0.684], ["Ga", 0.4252, 0.2432, 0.9313], ["O", 0.3574, 0.8438, 0.4748], ["Ga", 0.1111, 0.3345, 0.9369], ["O", 0.9299, 0.3038, 0.2806], ["O", 0.8189, 0.571, 0.832], ["Ge", 0.4771, 0.7425, 0.5027], ["O", 0.0955, 0.5417, 0.2356], ["O", 0.6089, 0.226, 0.634], ["O", 0.997, 0.5797, 0.6528], ["Ge", 0.8549, 0.8467, 0.149], ["O", 0.7066, 0.6549, 0.6304], ["Ga", 0.0853, 0.0329, 0.9726], ["O", 0.8493, 0.5283, 0.1355], ["O", 0.808, 0.2309, 0.032], ["Ga", 0.6631, 0.1571, 0.0245], ["O", 0.6543, 0.9991, 0.9745], ["Ga", 0.1887, 0.1539, 0.535], ["O", 0.9814, 0.9149, 0.9449], ["O", 0.7337, 0.9793, 0.6036], ["O", 0.6165, 0.9373, 0.2971], ["O", 0.6488, 0.8166, 0.8126], ["O", 0.2474, 0.244, 0.9284], ["O", 0.9876, 0.0244, 0.5961], ["Ga", 0.514, 0.9388, 0.0373], ["Ga", 0.0588, 0.7734, 0.9624], ["Ga", 0.4858, 0.7975, 0.7871], ["Ga", 0.2392, 0.1601, 0.7907], ["O", 0.4927, 0.6376, 0.7781], ["Ga", 0.6429, 0.0979, 0.5404], ["O", 0.7155, 0.3788, 0.2278], ["O", 0.0713, 0.4002, 0.4982], ["Ge", 0.6317, 0.7838, 0.2647], ["O", 0.6559, 0.5813, 0.9656], ["O", 0.2078, 0.3314, 0.2812], ["O", 0.116, 0.6332, 0.449], ["Ge", 0.7232, 0.5202, 0.5497], ["Ga", 0.1359, 0.4012, 0.6525], ["O", 0.9933, 0.6287, 0.9792], ["O", 0.641, 0.1496, 0.1857], ["Ga", 0.975, 0.5342, 0.4945], ["O", 0.3552, 0.1083, 0.2769], ["O", 0.0327, 0.1785, 0.924]]}, "structure_after_r2scan": {"lattice_angstrom": [[11.607, 0.072, -0.186], [0.072, 11.3, 0.229], [-0.186, 0.229, 11.232]], "sites_fractional": [["O", 0.4813, 0.0737, 0.5586], ["O", 0.402, 0.1892, 0.7701], ["O", 0.4064, 0.6114, 0.055], ["O", 0.5831, 0.7992, 0.1043], ["O", 0.8274, 0.5664, 0.4154], ["O", 0.4776, 0.3375, 0.3458], ["O", 0.1659, 0.7493, 0.8256], ["Ga", 0.0683, 0.3139, 0.3478], ["O", 0.3221, 0.5119, 0.3518], ["O", 0.3695, 0.8692, 0.7116], ["O", 0.0028, 0.3749, 0.0464], ["O", 0.4206, 0.6171, 0.5415], ["O", 0.4251, 0.3491, 0.0706], ["O", 0.3937, 0.4349, 0.8555], ["Ga", 0.3293, 0.0545, 0.1465], ["O", 0.8257, 0.3094, 0.7963], ["Ga", 0.1306, 0.6581, 0.6938], ["Ga", 0.1354, 0.865, 0.2074], ["O", 0.4291, 0.0948, 0.0196], ["Ge", 0.196, 0.5921, 0.3339], ["O", 0.1884, 0.7687, 0.0732], ["Ga", 0.6078, 0.274, 0.2859], ["Ge", 0.3915, 0.9546, 0.5776], ["Ga", 0.7506, 0.9001, 0.8925], ["Ga", 0.8644, 0.3446, 0.1397], ["O", 0.8015, 0.9933, 0.149], ["Ga", 0.5671, 0.6353, 0.0722], ["O", 0.8367, 0.8413, 0.7473], ["O", 0.8266, 0.0554, 0.8219], ["Ga", 0.6591, 0.5893, 0.7907], ["Ga", 0.9068, 0.4602, 0.753], ["Ga", 0.691, 0.8214, 0.6469], ["O", 0.1481, 0.8028, 0.6106], ["O", 0.2025, 0.0108, 0.842], ["Ge", 0.8693, 0.9838, 0.6902], ["Ge", 0.7258, 0.0399, 0.2844], ["Ga", 0.7594, 0.5218, 0.2702], ["O", 0.4302, 0.4022, 0.5999], ["O", 0.4214, 0.8358, 0.9383], ["O", 0.673, 0.1544, 0.3935], ["Ga", 0.397, 0.5188, 0.7043], ["O", 0.5964, 0.2548, 0.9068], ["Ga", 0.8863, 0.1926, 0.8952], ["O", 0.8479, 0.44, 0.597], ["O", 0.6334, 0.611, 0.2186], ["Ga", 0.1741, 0.8017, 0.4519], ["O", 0.1719, 0.0106, 0.1203], ["O", 0.3903, 0.8993, 0.1499], ["O", 0.9948, 0.8102, 0.1644], ["Ga", 0.3412, 0.7711, 0.0649], ["Ga", 0.441, 0.2387, 0.6161], ["Ga", 0.9903, 0.0256, 0.4332], ["Ga", 0.4563, 0.4742, 0.4467], ["O", 0.6183, 0.4886, 0.4444], ["O", 0.2517, 0.0196, 0.6049], ["O", 0.5137, 0.7257, 0.3416], ["O", 0.3221, 0.2369, 0.4927], ["Ga", 0.8301, 0.6155, 0.9892], ["O", 0.8072, 0.7882, 0.0095], ["O", 0.0962, 0.9217, 0.3675], ["Ga", 0.2076, 0.8916, 0.7353], ["Ga", 0.668, 0.3066, 0.766], ["O", 0.8482, 0.0091, 0.3777], ["O", 0.0526, 0.3961, 0.7962], ["O", 0.1688, 0.2398, 0.6737], ["O", 0.2009, 0.4755, 0.0039], ["Ga", 0.0648, 0.518, 0.0887], ["Ga", 0.3348, 0.264, 0.3241], ["O", 0.0747, 0.1618, 0.4318], ["O", 0.5408, 0.8447, 0.5697], ["O", 0.7844, 0.7645, 0.264], ["O", 0.2284, 0.7473, 0.302], ["O", 0.6438, 0.4572, 0.7002], ["Ge", 0.3524, 0.4692, 0.0008], ["O", 0.2334, 0.5307, 0.6817], ["Ga", 0.4305, 0.25, 0.9345], ["O", 0.3429, 0.8549, 0.4672], ["Ga", 0.1145, 0.3274, 0.9432], ["O", 0.9257, 0.3183, 0.2881], ["O", 0.8218, 0.5672, 0.8321], ["Ge", 0.4621, 0.7491, 0.4776], ["O", 0.087, 0.5387, 0.2442], ["O", 0.6104, 0.2277, 0.6368], ["O", 0.9991, 0.5815, 0.6555], ["Ge", 0.8525, 0.8473, 0.1525], ["O", 0.7033, 0.6603, 0.6251], ["Ga", 0.1005, 0.0257, 0.9695], ["O", 0.8508, 0.5216, 0.1301], ["O", 0.8139, 0.2228, 0.035], ["Ga", 0.6697, 0.1533, 0.0237], ["O", 0.6434, 0.0019, 0.9644], ["Ga", 0.1945, 0.1595, 0.5362], ["O", 0.0021, 0.9111, 0.931], ["O", 0.7334, 0.9827, 0.6023], ["O", 0.6243, 0.928, 0.3125], ["O", 0.6313, 0.8244, 0.8011], ["O", 0.251, 0.2427, 0.9334], ["O", 0.9851, 0.0135, 0.6053], ["Ga", 0.5069, 0.943, 0.0327], ["Ga", 0.0704, 0.7674, 0.9572], ["Ga", 0.4779, 0.7858, 0.8022], ["Ga", 0.25, 0.1596, 0.7962], ["O", 0.4957, 0.6314, 0.7724], ["Ga", 0.6384, 0.1031, 0.5417], ["O", 0.7127, 0.3728, 0.2214], ["O", 0.0719, 0.405, 0.4963], ["Ge", 0.6304, 0.7803, 0.2586], ["O", 0.6604, 0.595, 0.9579], ["O", 0.1967, 0.3137, 0.2649], ["O", 0.1082, 0.6391, 0.4538], ["Ge", 0.7217, 0.5204, 0.5514], ["Ga", 0.1357, 0.4013, 0.654], ["O", 0.9963, 0.6288, 0.9824], ["O", 0.6353, 0.1457, 0.1821], ["Ga", 0.9704, 0.5368, 0.4957], ["O", 0.3709, 0.1173, 0.2809], ["O", 0.0383, 0.172, 0.9254]]}, "run_times": ["r²SCAN and HSE06 on the channel's crystal in our DFT code (8 atoms): 26 s on 16 vCPUs (Intel Xeon).", "melt, quench and vibrations of the glass with PET-MAD, 6 runs (117 atoms): 2,057 to 2,194 s each on 4 vCPUs (AMD EPYC).", "r²SCAN relaxation of the glass in our DFT code, 6 runs (117 atoms): 357 to 441 s each on 16 vCPUs (Intel Xeon).", "levels of the glass in our DFT code, once with HSE06 and twice with dielectric-dependent PBE0, 6 runs (117 atoms): 506 to 1,132 s each on 16 vCPUs (Intel Xeon).", "melt and quench of the insulator on the channel with PET-MAD, 10 runs (234 atoms): 721 to 1,698 s each on 16 vCPUs (AMD EPYC, Intel Xeon).", "r²SCAN relaxation of the stack in our DFT code, 10 runs (234 atoms): 121 to 409 s each on 16 vCPUs (AMD EPYC, Intel Xeon)."]}